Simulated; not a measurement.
{"title": "A matched pair for the selective deposition of Mo: MoO₂Br₂, with Hacac as the inhibitor, on W(110) and on Si₃N₄", "precursor": "MoO₂Br₂ [dibromodioxomolybdenum]", "inhibitor": "Hacac [acetylacetone (enol)]", "co-reactant": "H₂ [hydrogen]", "series": ["Selective deposition: each precursor, after Hacac [acetylacetone (enol)], on two surfaces. The first is bare W(110), and the second is amorphous Si₃N₄ with 4.3 NH₂ and 4.3 NH per nm²", "Selective deposition: MoO₂Br₂ [dibromodioxomolybdenum], after each inhibitor, on two surfaces. The first is bare W(110), and the second is amorphous Si₃N₄ with 4.3 NH₂ and 4.3 NH per nm²"], "method": "Plane-wave PAW DFT, on periodic slabs. Learned potentials quenched any glass and proposed the poses and paths, and r²SCAN+rVV10 refined the lowest, so it gives the structures, bond lengths and charges. The other functionals' energies are single points on those structures, with hybrids only where the slab has a gap. A lower pose or path may exist, and only a few sorts of first reaction were searched. On a layer those were up to three sorts at what is left of the surface, and one attack on the inhibitor.", "known_errors": "Such calculations failed our test of whether they predict a measured selectivity. A kinetic rule, which we fixed beforehand, turned their energies into a call of growth on one surface, on the other, or with no selectivity. It was right for 22 of 50 published cases (44%), where always saying “no selectivity” is right for 25. Of the 25 selective cases it got 6 and had 3 backwards, and it called 9 of the other 25 selective. Where all the functionals agreed it was right for 19 of 38. On 24 further cases it got 11, as does that same guess. This tests the slabs, the energies and that rule together, and says nothing of any one energy's accuracy. The simpler comparisons of rates that are given here weren't tested themselves, and neither they nor the methods' agreement should be read as a forecast of whether or where a film grows. Each surface is one small, ideal patch, which is taken to stay as it is. A rate is that of the most reactive site that was found, however scarce, so a face with few such sites can seem as reactive as one with many. Steps, grain boundaries, dirt, later reactions, the precursor's decomposition in the gas and the growth of nuclei are left out, so a ratio of first steps' rates isn't a film's selectivity. This method's transition states missed our check against measurements: r²SCAN+rVV10 put 18 of 19, mostly of small molecules on silicon and metals, lower against the gas than experiments do, and was off by 0.38 eV on average (76% of their mean size, or 3.7 decades in a rate at 250 °C), and rev-vdW-DF2 by 0.30 eV (59%). A second check judged r²SCAN+rVV10's mean errors by pass marks that we fixed beforehand. Its measurements are mostly of small molecules, and its desorptions mostly of weakly bound ones, near 200 K. The 55 free-energy barriers to desorption from metals were 22% off, mostly too high, which passes, but is no better than guessing one value for all (rev-vdW-DF2 was 30% off, mostly too low, and misses). Without Au and Ag r²SCAN+rVV10's error is 32%, which would miss. The 31 on bare oxides and graphite were 18% off, which passes (rev-vdW-DF2 was 29% off, and misses). The 20 prefactors of desorption were 1.5 decades off, mostly too high, which only just passes, but is no better than guessing one value for all. The 16 free-energy barriers to a first reaction on metals were 26% off, mostly too low, which misses (rev-vdW-DF2 was 26% off, mostly too low, and misses). The 14 free-energy barriers to a layer's decomposition on metals were 51% off, mostly too high, which misses, and is no better than guessing one value for all (rev-vdW-DF2 was 50% off, and misses). The worst was four times too high, in a perfect layer that left its fragments no free site, and 3 more layers gave no value. The 10 chances that a precursor reacts at a collision were 4.2 decades off, too high in 8, which misses, and is no better than guessing one value for all (rev-vdW-DF2 was 4.0 decades off, too high in 8, and misses). About half of those references are our estimates from the dose that saturates a face, whereas the calculation is for its best site. The 12 chances that H₂ or CH₄ reacts at a collision with a metal were 1.6 decades off, too high in 12, which passes (rev-vdW-DF2 was 1.0 decades off, too high in 10, and passes). The 43 full layers' densities were 27% off, which misses. On metals the outcome was right for 42 of 43 molecules that react on heating, and 18 of 27 that leave whole, which misses. Another 5 of its slowest cases hadn't ended. No rate was checked for a precursor of Mo, Ru or Hf, on a native oxide, or for any precursor on a layer. The Si₃N₄ slab isn't in its lowest form. The values here count from the slab as it was prepared, unless they say otherwise.", "definitions": "Energies are electronic ones, in eV, with no zero-point term. A binding energy, a top and a reaction energy count from the surface and the molecule apart, and are negative where they lie lower. A reaction's top is its highest saddle, or what stands in for one, and its products may lie higher still. Its barrier is that top above the whole molecule's bound state, as it's given. No barrier was searched between that state and the gas or a path's start, so the desorption barrier is taken as the binding's size. A reaction's values are those of the site where its path was followed, and its product may lie lower at another. A table of the fastest reaction's rates takes each method's own fastest at each temperature. But on a layer each reaction's way in from the gas was followed too, and gives the top where it's the harder step. A layer's loss counts from the intact layer, with any co-reactant apart. It's that of one of the better-held molecules, so a weaker one may go sooner, and the last ones later. A method that has no value for it is given r²SCAN+rVV10's in the fates. Those and the uptakes are a freshly dosed layer's, before any co-reactant. A star marks what is bound to the surface, and ·H a molecule or ligand that has taken up a hydrogen.", "rates": {"about": "Rates are by transition-state theory, from each named method's energies on r²SCAN+rVV10's structures, with a value for each temperature. The spread is the range of the methods' logarithms. rev-vdW-DF2 and optB88-vdW are close kin, so their agreement shows little. Gases are ideal, with their translation, rigid rotation, symmetry number and spin. Calculated vibrations are r²SCAN+rVV10's harmonic ones, of the whole molecule and of the surface's light atoms that it engages. A small imaginary one counts as real, and any under 50 cm⁻¹ is raised to that. Vibrations from the clean face are r²SCAN+rVV10's harmonic ones for the same sort of state without the inhibitor, so they leave out any entropy that crowding takes. Estimated vibrations come from a rule of ours, which turns a gas's rigid motions into soft vibrations and is fitted to calculated ones, so their prefactors are only typical ones. On 919 calculated states, most of them outside that fit, it misses the free energy's thermal part by 12% on average (about 13-fold in a rate at 280 °C), and by far more with bulky ligands, so it's shifted to match a like calculated state where there is one. Every site is taken to cover 0.2 nm², to match the calculated one, to ignore its neighbours and to trap each molecule that strikes it while it's empty. Desorption follows from that by detailed balance. “At once” marks a constant over kT/h, about 10¹³ s⁻¹, where this theory fails and no spread is given. A reaction's rate is how fast an unreacted site is converted for good, if that were its only reaction. A product can fall back until its by-product leaves, or until a further step uses it up, which is assumed to take a second. Only the time that a site spends unreacted is counted, so a rate can exceed that step's. A layer's group that leaves as a molecule counts as lost only once it's in the gas. An H atom that splits off an arriving molecule on a metal is assumed not to return. The rate includes the wait for a molecule, so it can't exceed the collisions, and methods that all reach that limit may still differ on the barrier. Tunnelling, other conformers and a weakly bound molecule's free gliding are left out, so the spread isn't the whole error. These are single steps on an ideal face, and not rates of growth.", "celsius": [250, 400, 550], "pressures_Pa": {"precursor": 10, "inhibitor": 100, "co-reactant": 100}}, "surfaces": {"W(110)": {"is": "bare W(110)", "work_function_eV": {"r²SCAN+rVV10": 4.99}}, "Si₃N₄": {"is": "amorphous Si₃N₄ with 4.3 NH₂ and 4.3 NH per nm²", "note": "This is one patch of 1.2 nm² of one glass, whose sites differ from each other and from other patches'. Its top has tetrahedra that share an edge, which may be unusually reactive.", "slab's_band_edges_from_the_vacuum_eV": {"r²SCAN+rVV10": {"highest_filled": -4.53, "lowest_empty": -0.76}, "HSE06-D3(BJ)": {"highest_filled": -5.15, "lowest_empty": -0.75}}}}, "precursor_on_the_clean_surfaces": {"Si₃N₄": {"cell": "1.16 nm², 105 atoms before the gas, 1×1 k-points and 540 eV", "whole_molecule": {"held_by": "1 bond between its Mo and the face's N and 2 hydrogen bonds between its O and the face's H", "shortest_distances_Å": {"its Mo to the face's N": 2.26, "its O to the face's H": 2.25}, "its_most_stretched_bond": "Mo–Br, by 6%", "bader_charge_of_the_bound_molecule_e": -0.24, "binding_energy_eV": {"r²SCAN+rVV10": -1.52, "rev-vdW-DF2": -1.35, "optB88-vdW": -1.52, "HSE06-D3(BJ)": -1.79, "spread": "0.44 eV (29%)"}, "vibrations": "calculated", "desorption": {"log10_prefactor_per_second_at_400_C": 17.8, "log10_rate_constant_per_second": {"r²SCAN+rVV10": [4.6, 7.6, 9.4], "rev-vdW-DF2": [6.3, 8.9, 10.5], "optB88-vdW": [4.6, 7.5, 9.4], "HSE06-D3(BJ)": [2.0, 5.5, 7.7], "spread": [4.3, 3.4, 2.8]}}}, "fastest_reaction_by_r²SCAN+rVV10_at_400_C": {"equation": "N–H* + MoO₂Br₂ → N–MoO₂Br* + HBr (one of its paths)", "sort": "exchange of its Br with the face's N–H", "lengths_at_its_top_Å": {"N–H, parting": 2.17, "Mo–Br, parting": 4.52, "Mo–N, forming": 2.0}, "reaction_energy_with_the_by_product_in_the_gas_eV": {"r²SCAN+rVV10": -0.35, "rev-vdW-DF2": -0.3, "optB88-vdW": -0.39, "HSE06-D3(BJ)": -0.64, "ωB97M-V": -0.5, "spread": "0.34 eV (97%)"}, "desorption_barrier_of_the_by_product_eV": {"r²SCAN+rVV10": 1.13, "rev-vdW-DF2": 1.03, "optB88-vdW": 1.08, "HSE06-D3(BJ)": 1.24, "ωB97M-V": 1.05, "spread": "0.21 eV (19%)"}, "vibrations": "calculated", "log10_prefactor_per_second_at_400_C": 13.8, "notes_on_the_results": {"doubts": ["Bonds other than its own changed too, and the energies include that.", "At its path's end the HBr has given its proton to another atom, so its desorption energy includes its forming again."]}}, "other_reactions": [{"equation": "N–H* + MoO₂Br₂ → N–MoOBr₂(OH)*", "no_result": "DFT followed it, but its top, its product or its rate was unsound, so its values are left out. As calculated it wasn't clearly faster than those that are given, though it might be."}, {"equation": "N–H* + MoO₂Br₂ → N–MoO₂Br* + HBr (one of its paths)", "r²SCAN+rVV10": {"reaction_energy_with_the_by_product_in_the_gas_eV": -0.06, "the_same_with_the_product_settled_to_a_lower_form_which_the_rates_do_not_use_eV": -0.19}, "notes_on_the_results": {"doubts": ["At its path's end the HBr has given its proton to another atom, so its desorption energy includes its forming again."]}}, {"equation": "MoO₂Br₂ → MoO₂Br₂*, with new covalent bonds", "doubts": ["Some of these results are doubtful; see the notes after them."], "r²SCAN+rVV10": {"reaction_energy_eV": -1.52}, "notes_on_the_results": {"doubts": ["At 400 °C its product mostly falls back.", "Its reaction energy is that of a lower form of the product, to which no way was calculated."]}}]}}, "inhibitor_on_the_clean_surfaces": {"W(110)": {"cell": "1.13 nm², 64 atoms before the gas, 3×3 k-points and 540 eV", "whole_molecule": {"held_by": "2 bonds between its O and the face's W and 6 bonds between its C and the face's W", "shortest_distances_Å": {"its O to the face's W": 2.01, "its C to the face's W": 2.2}, "its_most_stretched_bond": "C–O, by 11%", "bader_charge_of_the_bound_molecule_e": -1.36, "binding_energy_eV": {"r²SCAN+rVV10": -3.12, "rev-vdW-DF2": -2.61, "optB88-vdW": -2.42, "spread": "0.70 eV (22%)"}, "vibrations": "calculated", "desorption": {"log10_prefactor_per_second_at_400_C": 20.3, "log10_rate_constant_per_second": {"r²SCAN+rVV10": [-9.7, -2.9, 1.3], "rev-vdW-DF2": [-4.7, 0.9, 4.4], "optB88-vdW": [-2.9, 2.3, 5.6], "spread": [6.8, 5.2, 4.3]}}}, "fastest_reaction_by_r²SCAN+rVV10_at_400_C": {"equation": "Hacac → C₅H₇O₂* + H*, by C–H scission", "doubts": ["Some of these results are doubtful; see the notes after them."], "sort": "scission of one of its C–H bonds", "lengths_at_its_top_Å": {"C–H, parting": 1.46}, "bader_charge_of_the_gas's_atoms_at_its_end_e": -1.91, "vibrations": "calculated", "log10_prefactor_per_second_at_400_C": 13.3, "notes_on_the_results": {"doubts": ["Its reaction energy is that of a lower form of the product, to which no way was calculated."]}}, "other_reactions": [{"equation": "Hacac → acac* + H*, by O–H scission"}]}, "Si₃N₄": {"cell": "1.16 nm², 105 atoms before the gas, 1×1 k-points and 540 eV", "whole_molecule": {"held_by": "2 hydrogen bonds between its O and the face's H", "shortest_distances_Å": {"its O to the face's H": 2.11}, "bader_charge_of_the_bound_molecule_e": 0.0, "binding_energy_eV": {"r²SCAN+rVV10": -0.72, "rev-vdW-DF2": -0.67, "optB88-vdW": -0.85, "HSE06-D3(BJ)": -0.76, "ωB97M-V": -0.76, "spread": "0.18 eV (25%)"}, "vibrations": "calculated", "desorption": {"log10_prefactor_per_second_at_400_C": 17.1, "log10_rate_constant_per_second": {"r²SCAN+rVV10": [11.6, 12.8, "at once"], "rev-vdW-DF2": [12.0, "at once", "at once"], "optB88-vdW": [10.3, 11.9, 12.8], "HSE06-D3(BJ)": [11.2, 12.5, "at once"], "ωB97M-V": [11.1, 12.5, "at once"], "spread": [1.7, null, null]}}}, "fastest_reaction_by_r²SCAN+rVV10_at_400_C": {"equation": "NH₂* + Hacac → acac* + NH₃ (one of its paths)", "doubts": ["Its top is the highest structure on the lowest way through all that DFT's search calculated, and may be no true saddle.", "Some of these results are doubtful; see the notes after them."], "sort": "condensation of its O–H with the face's N–H group", "lengths_at_its_top_Å": {"O–H, parting": 1.83, "H–N, forming": 1.02, "Si–O, forming": 1.73}, "reaction_energy_with_the_by_product_in_the_gas_eV": {"r²SCAN+rVV10": -0.43, "rev-vdW-DF2": -0.37, "optB88-vdW": -0.56, "HSE06-D3(BJ)": -0.5, "ωB97M-V": -0.58, "spread": "0.21 eV (49%)"}, "vibrations": "calculated", "log10_prefactor_per_second_at_400_C": 11.9, "notes_on_the_results": {"doubts": ["An approximate top stands in for its transition state, so its rate is rough."]}}, "other_reactions": [{"equation": "Hacac → acac* + H*, by O–H scission, opening one of the face's Si–N bonds", "notes_on_the_results": {"doubts": ["At 400 °C its product mostly falls back."]}}, {"equation": "NH₂* + Hacac → acac* + NH₃ (one of its paths)", "r²SCAN+rVV10": {"reaction_energy_with_the_by_product_in_the_gas_eV": -0.04, "the_same_with_the_product_settled_to_a_lower_form_which_the_rates_do_not_use_eV": -0.2}}]}}, "inhibitor_layers": {"W(110)": {"form": "a layer of C₅H₇O₂ from Hacac, held by C–W and O–W bonds (Hacac → C₅H₇O₂* + ½ H₂)", "molecules_in_the_cell": 4, "molecules_per_nm2": 2.7, "height_Å": 4.1, "bonds_to_the_face": {"C–W": {"for_each_molecule": 4.0, "mean_Å": 2.34}, "O–W": {"for_each_molecule": 4.5, "mean_Å": 2.16}}, "share_of_the_face_hidden_from_above": 0.91, "widest_opening_from_above_Å": 1.3, "widest_opening_with_one_missing_Å": 5.1, "energy_of_adding_the_first_eV": {"r²SCAN+rVV10": -3.42, "rev-vdW-DF2": -3.03, "optB88-vdW": -3.04, "spread": "0.39 eV (11%)"}, "loss_by_H₂": {"equation": "C₅H₇O₂* + H₂ → Hacac + H*", "doubts": ["Some of these results are doubtful; see the notes after them."], "note": "In r²SCAN+rVV10 its top is crossed far faster than this, and the rate is set by the escape of what leaves.", "reaction_energy_with_the_by_product_adsorbed_eV": {"r²SCAN+rVV10": -0.29, "rev-vdW-DF2": -0.16, "optB88-vdW": -0.09, "spread": "0.20 eV (69%)"}, "reaction_energy_with_the_by_product_in_the_gas_eV": {"r²SCAN+rVV10": 2.28, "rev-vdW-DF2": 2.05, "optB88-vdW": 2.12, "spread": "0.23 eV (10%)"}, "vibrations": "calculated", "log10_rate_per_molecule_per_second": {"r²SCAN+rVV10": [-14.3, -7.2, -3.9], "rev-vdW-DF2": [-10.5, -5.3, -2.5], "optB88-vdW": [-10.8, -5.8, -2.9], "spread": [3.8, 1.9, 1.4]}, "notes_on_the_results": {"doubts": ["The layer is crowded, in that its weakest molecule gains 0.5 eV less than a lone one in r²SCAN+rVV10. Any one molecule's loss can relieve that, so a fast loss may only thin the layer."]}}}, "Si₃N₄": {"form": "a layer of C₅H₇O₂ from Hacac, held by O–Si bonds, in place of some of the face's NH₂ (Hacac + NH₂* → C₅H₇O₂* + NH₃)", "molecules_in_the_cell": 4, "molecules_per_nm2": 3.4, "height_Å": 4.0, "bonds_to_the_face": {"O–Si": {"for_each_molecule": 1.0, "mean_Å": 1.68}}, "hydrogen_bonds": {"the face's N–H to its O": {"for_each_molecule": 1.0, "mean_Å": 2.02}}, "share_of_the_face_hidden_from_above": 0.93, "widest_opening_from_above_Å": 1.2, "widest_opening_with_one_missing_Å": 3.9, "face's_protons_left_in_the_cell": {"N–H": 7}, "energy_of_adding_the_first_eV": {"r²SCAN+rVV10": -0.43, "rev-vdW-DF2": -0.37, "optB88-vdW": -0.56, "HSE06-D3(BJ)": -0.5, "ωB97M-V": -0.58, "spread": "0.21 eV (49%)"}, "notes_on_the_results": {"doubts": ["By r²SCAN+rVV10 this form wouldn't be taken up in 100 s at 100 Pa and then stay for a second, between 100 and 300 °C, so the layer may not form."]}}}, "precursor_on_a_full_layer": {"W(110)": {"cell": "1.48 nm², with 140 atoms in the slab and its layer, 2×2 k-points and a cutoff of 540 eV", "whole_molecule": {"held_by": "no bond or hydrogen bond, going by distances", "shortest_distances_Å": {"its O to an inhibitor's H": 2.36}, "height_of_its_Mo_above_the_undisturbed_layer's_highest_heavy_atom_Å": 2.5, "bader_charge_of_the_bound_molecule_e": -0.39, "binding_energy_eV": {"r²SCAN+rVV10": -0.63, "rev-vdW-DF2": -0.51, "optB88-vdW": -0.67, "spread": "0.16 eV (25%)"}, "vibrations": "estimated", "desorption": {"log10_rate_constant_per_second": {"r²SCAN+rVV10": [12.3, "at once", "at once"], "rev-vdW-DF2": ["at once", "at once", "at once"], "optB88-vdW": [11.9, 13.0, "at once"]}}}, "other_reactions": [{"equation": "[C₅H₇O₂]* + MoO₂Br₂ → Br* + [C₅H₇O₂]MoO₂Br*, where the inhibitor's group is in square brackets", "doubts": ["Some of these results are doubtful; see the notes after them."], "r²SCAN+rVV10": {"reaction_energy_eV": -0.14}, "notes_on_the_results": {"doubts": ["At 400 °C its product mostly falls back.", "Its saddle wasn't followed down to the reactants and the products."]}}]}, "Si₃N₄": "It isn't given here, since this layer isn't shown to stay at any of these temperatures, by any of the methods."}, "precursor_on_a_layer_with_one_molecule_missing": {"W(110)": {"cell": "1.48 nm², with 126 atoms in the slab and its layer, 2×2 k-points and a cutoff of 540 eV", "not_searched": ["No further reaction was searched, since in the learned potential the precursor reacts freely with the face itself."], "whole_molecule": {"held_by": "bonding of its Mo to the face's W, bonding of its O to the face's W and bonding of its Br to the face's W", "shortest_distances_Å": {"its O to the face's W": 1.93, "its Mo to the face's W": 2.53}, "height_of_its_Mo_above_the_undisturbed_layer's_highest_heavy_atom_Å": -1.1, "bader_charge_of_the_bound_molecule_e": -1.81, "binding_energy_eV": {"r²SCAN+rVV10": -5.59, "rev-vdW-DF2": -5.02, "optB88-vdW": -5.11, "spread": "0.57 eV (10%)"}, "vibrations": "estimated", "desorption": {"log10_prefactor_per_second_at_400_C": 19.1, "log10_rate_constant_per_second": {"r²SCAN+rVV10": [-34.1, -22.2, -14.7], "rev-vdW-DF2": [-28.6, -18.0, -11.2], "optB88-vdW": [-29.4, -18.6, -11.7], "spread": [5.5, 4.2, 3.5]}}}, "fastest_reaction_by_r²SCAN+rVV10_at_400_C": {"equation": "MoO₂Br₂ → MoO₂Br* + Br*", "doubts": ["Some of these results are doubtful; see the notes after them."], "sort": "scission of its Mo–Br bond", "lengths_at_its_top_Å": {"Mo–Br, parting": 2.69}, "reaction_energy_eV": {"r²SCAN+rVV10": -5.41, "rev-vdW-DF2": -4.76, "optB88-vdW": -4.7, "spread": "0.71 eV (13%)"}, "vibrations": "from the clean face and estimated", "log10_prefactor_per_second_at_400_C": 13.2, "notes_on_the_results": {"doubts": ["By r²SCAN+rVV10 at 400 °C its product mostly falls back, so its rate rests on the assumed further step, and would be higher if that is quicker, as when its parts move apart on the metal or one of them desorbs.", "Its saddle wasn't followed down to the reactants and the products."]}}, "other_reactions": [{"equation": "MoO₂Br₂ → its products* (Mo–O parted)", "doubts": ["Some of these results are doubtful; see the notes after them."], "r²SCAN+rVV10": {"reaction_energy_eV": -5.2}, "notes_on_the_results": {"doubts": ["No barrier was found.", "At 400 °C its product mostly falls back.", "That nothing hinders its way from the gas is the learned potential's finding alone."]}}]}, "Si₃N₄": "It isn't given here, since this layer isn't shown to stay at any of these temperatures, by any of the methods."}, "comparison": {"about": "These are calculated steps on ideal slabs, and no forecast of whether or where a film grows, even where the methods agree. A rule that we built on such steps called 22 of 50 published cases of selective deposition rightly (44%), where always saying “no selectivity” gets 25. What follows comes from the same states as the rates above. The precursor's uptake is how often an empty site gains it for at least a second. Where the bound molecule stays that long, every collision is assumed to count, less any that a calculated saddle before that state turns back. Otherwise it's the collisions times the chance of its likeliest reaction that leaves its central atom there. It has a range where a product can fall back or carry that atom off, or where the whole molecule, if it ignored its neighbours, would fill most sites but leaves within a second, as the further step that uses that state up takes a second or no time. Where r²SCAN+rVV10 has a by-product leave within that second, its calculated exit is the further step, and gives no range. By our own criterion the inhibitor stays where a lone molecule takes the layer's form within 100 s at 100 Pa, and then can't return to the gas within a second. A form that loses an H to a metal, or an acidic one to a bare metallic nitride's N or a metal's adsorbed O (whose hop to the metal is assumed), stays instead unless it's over 0.2 eV uphill in free energy, with that H adsorbed or gone as H₂ at 0.1 Pa, and always where we lack the H's energy. The layer is then taken to be complete, unless heat removes one of its molecules, or takes one over the top of a scission on a metal (other than a β hydrogen's), within a second, which may only thin it, and the precursor then has no rate. Nor has it where a form that wouldn't last crosses such a top, or loses one of two fragments other than H, sooner than it returns to the gas. Otherwise, where no form stays the surface is taken to be clean, though a few molecules may still break there, and where only another form does, whose layer wasn't calculated, the precursor has no rate. A layer is full by our own cut-off on what a further molecule gains, and a missing molecule's site is as it was before the inhibitor came. Further bonds, cross-links and reactions of a molecule's leftover ligands are left out, and only a few sorts of loss were searched. A form that has given off a by-product is assumed not to return, though on a hydroxylated oxide it might, by taking a neighbouring OH's proton.", "the_inhibitor's_fate": {"W(110)": {"note": "These leave out its decomposition, which has no calculated rate.", "r²SCAN+rVV10": ["stays unless it decomposes", "stays unless it decomposes", "stays unless it decomposes"], "rev-vdW-DF2": ["stays unless it decomposes", "stays unless it decomposes", "stays unless it decomposes"], "optB88-vdW": ["stays unless it decomposes", "stays unless it decomposes", "stays unless it decomposes"]}, "Si₃N₄": {"r²SCAN+rVV10": ["reacts too slowly to stay", "reacts too slowly to stay", "reacts too slowly to stay"], "rev-vdW-DF2": ["reacts too slowly to stay", "reacts too slowly to stay", "reacts too slowly to stay"], "optB88-vdW": ["reacts too slowly to stay", "reacts too slowly to stay", "reacts too slowly to stay"], "HSE06-D3(BJ)": ["reacts too slowly to stay", "reacts too slowly to stay", "reacts too slowly to stay"], "ωB97M-V": ["reacts too slowly to stay", "reacts too slowly to stay", "reacts too slowly to stay"]}}, "log10_of_the_precursor's_uptake_on_W(110)_over_that_on_Si₃N₄": {"without the inhibitor": {"r²SCAN+rVV10": [0.0, 0.0, 0.2], "rev-vdW-DF2": [0.0, 0.1, 0.3], "optB88-vdW": [0.0, 0.0, 0.1], "spread": [0.0, 0.1, 0.2]}}, "at_400_C": {"the inhibitor": "By r²SCAN+rVV10, on W(110) the inhibitor stays unless it decomposes, and on Si₃N₄ it reacts too slowly to stay. On W(110) the layer's form comes from scission of its O–H bond, but a lone molecule mostly reacts by scission of one of its C–H bonds, from which no way to that form was calculated. On W(110) no rate is given for the layer's loss by heat. On Si₃N₄ the inhibitor would react in about 10^3.4 s, so a longer dose or a slightly lower barrier would leave some of it. On Si₃N₄ the inhibitor's own barrier is rough, as its top is no saddle.", "without the inhibitor": "By r²SCAN+rVV10, on W(110) the precursor binds by 5.6 eV and stays, and is assumed to be taken up at every collision, which is an upper limit, as any barrier on its way in is left out. On Si₃N₄ the precursor is taken up by reacting (N–H* + MoO₂Br₂ → N–MoO₂Br* + HBr (one of its paths)), at about 10^4 s⁻¹. Its calculated uptake is within tenfold on the two by all 3 methods. It's over 1 s⁻¹ on both by all 3 methods."}}, "run_times": {"about": "Measured hours of all the calculations that this pair draws on, most of which other records share. A card is a GPU.", "programs": ["dft", "dft", "PET-MAD-S 1.6.0", "simple-dftd3 1.7"], "r²SCAN+rVV10": {"core_hours": 1825.88, "card_hours": 0.22}, "rev-vdW-DF2": {"core_hours": 122.2}, "optB88-vdW": {"core_hours": 118.41}, "HSE06-D3(BJ)": {"core_hours": 6.57, "card_hours": 0.17}, "ωB97M-V": {"core_hours": 10.75, "card_hours": 0.23}, "searches, and other runs": {"core_hours": 461.72, "card_hours": 0.27}}}